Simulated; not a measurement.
{"formula": "Sr8Sb4OF2", "space_group": "I4/mmm", "property": "Seebeck coefficient against doping and temperature", "of": {"carriers": "holes"}, "method": {"name": "Boltzmann equation at a constant relaxation time, on r²SCAN's bands with spin–orbit coupling and without rVV10", "program": "The DFT code and BoltzTraP2 26.3.1", "known_error": "In our only tests with gaps over 1 eV in r²SCAN, on three oxides and TiCoSb, whose gaps reach 2.2 eV, it fell short of all 14 measured coefficients, typically by a third. Our checks add no k-points between the lines that a note describes, so a value can occasionally be off by several times what they show, above all where many bands cross near an edge, as in a supercell."}, "notes": ["Each mass is that of one parabolic band with as many holes and the same conductivity or Seebeck coefficient.", "While one sign of carrier conducts, the coefficient depends on how the relaxation time changes with energy, and not on its length. The second set of values has scattering in proportion to the density of states, which in doped crystals missed measurements by more, nearly always falling short, and sometimes had the wrong sign.", "Doping only moves the Fermi level in the static crystal's bands, which is crude at 10²¹ per cm³. Phonon drag and polarons are left out, and whether the crystal can be so doped or so heated isn't calculated.", "The remaining notes are on the crystal's structure and ground state.", "The gap in r²SCAN+rVV10 is typically 20 to 30% too narrow, by our tests.", "With spin–orbit coupling a gap in r²SCAN+rVV10 is usually too narrow, so it needn't be nearer the real one than the gap without."], "caution": "Some of these results are doubtful; see the notes after them.", "values": {"net_doping_per_cm3": [1e+18, 1e+19, 1e+20, 1e+21], "seebeck_coefficient_microvolt_per_K": {"300 K": [424, 228, 80, 36], "600 K": [515, 319, 146, 65], "900 K": [580, 386, 205, 92]}, "seebeck_coefficient_with_scattering_by_density_of_states_microvolt_per_K": {"300 K": [398, 201, 32, -1], "600 K": [462, 265, 81, -5], "900 K": [505, 312, 123, 2]}, "seebeck_coefficient_by_axis_microvolt_per_K": {"a": {"300 K": [424, 228, 80, 36], "600 K": [515, 319, 146, 65], "900 K": [579, 386, 204, 92]}, "c": {"300 K": [359, 167, 64, 72], "600 K": [507, 319, 219, 109], "900 K": [641, 470, 312, null]}}, "conductivity_over_relaxation_time_1e18_per_ohm_m_s": {"300 K": [0.057, 0.55, 4.7, 27], "600 K": [0.049, 0.48, 4.3, 26], "900 K": [0.041, 0.41, 3.7, 24]}, "conductivity_over_relaxation_time_by_axis_1e18_per_ohm_m_s": {"a": {"300 K": [0.084, 0.83, 7.0, 39], "600 K": [0.073, 0.72, 6.4, 38], "900 K": [0.062, 0.61, 5.6, 36]}, "c": {"300 K": [0.00098, 0.0081, 0.035, 1.1], "600 K": [0.00057, 0.0054, 0.044, 1.1], "900 K": [0.00059, 0.0058, 0.059, null]}}, "undoped_seebeck_coefficient_microvolt_per_K": {"600 K": -192, "900 K": -137}, "undoped_seebeck_coefficient_with_scattering_by_density_of_states_microvolt_per_K": {"600 K": -410, "900 K": -235}, "undoped_seebeck_coefficient_by_axis_microvolt_per_K": {"a": {"600 K": -172, "900 K": -126}, "c": {"600 K": -964, "900 K": -644}}, "undoped_conductivity_over_relaxation_time_1e18_per_ohm_m_s": {"600 K": 4.8e-05, "900 K": 0.0037}, "undoped_conductivity_over_relaxation_time_by_axis_1e18_per_ohm_m_s": {"a": {"600 K": 7e-05, "900 K": 0.0054}, "c": {"600 K": 3.6e-06, "900 K": 0.00023}}, "undoped_carriers_of_each_sign_per_cm3": {"600 K": 410000000000000.0, "900 K": 3.7e+16}, "fermi_level_below_the_valence_band_top_eV": {"300 K": [-0.07, 0.0, 0.11, 0.39], "600 K": [-0.19, -0.07, 0.09, 0.37], "900 K": [-0.34, -0.16, 0.04, 0.34]}, "conductivity_mass_in_electron_masses": {"300 K": [0.5, 0.51, 0.6, 1.1], "600 K": [0.58, 0.59, 0.66, 1.1], "900 K": [0.69, 0.69, 0.76, 1.2]}, "seebeck_mass_in_electron_masses": {"300 K": [0.58, 0.57, 0.6, 1.2], "600 K": [0.59, 0.59, 0.63, 1.1], "900 K": [0.67, 0.67, 0.72, 1.1]}, "highest_power_factor_over_relaxation_time_1e10_W_per_m_K2_s": {"300 K": 3.5, "600 K": 11, "900 K": 21}, "doping_at_that_power_factor_per_cm3": {"300 K": 1e+21, "600 K": 1e+21, "900 K": 9e+20}, "seebeck_coefficient_at_that_power_factor_microvolt_per_K": {"300 K": 36, "600 K": 65, "900 K": 96}, "with_a_coefficient_of_at_least_100_microvolt_per_K": {"highest_power_factor_over_relaxation_time_1e10_W_per_m_K2_s": {"300 K": 3.2, "600 K": 9.3, "900 K": 21}, "doping_at_that_power_factor_per_cm3": {"300 K": 2e+19, "600 K": 2e+20, "900 K": 8e+20}, "seebeck_coefficient_at_that_power_factor_microvolt_per_K": {"300 K": 161, "600 K": 121, "900 K": 100}}, "gap_of_these_bands_eV": 1.16}, "structure": {"cell": {"a": 4.909, "c": 35.729}, "sites": [["Sr", "4c", 0, 0.5, 0], ["Sr", "4d", 0, 0.5, 0.25], ["Sr", "4e", 0, 0, 0.0828], ["Sr", "4e", 0, 0, 0.3407], ["Sb", "4e", 0, 0, 0.1781], ["Sb", "4e", 0, 0, 0.4333], ["O", "2a", 0, 0, 0], ["F", "4e", 0, 0, 0.2715]], "relaxed_in": "r²SCAN+rVV10", "starting_structure": "a calculated one, made by putting other elements into a structure from the Materials Project or the Crystallography Open Database and relaxing it with the learned potential PET-OMat"}, "ground_state": {"method": "r²SCAN+rVV10", "program": "dft", "energy_above_hull_meV_per_atom": 17, "magnetic_order": "none"}, "notes_on_the_results": {"notes": ["The bands have a gap of 1.16 eV, against a gap of 1.33 eV without spin–orbit coupling.", "The sums count the calculated bands' states within 1.2 eV of the band edges, with BoltzTraP2's limit on the Fermi function's argument (fd._FD_XMAX) set to 60. For the second set, our script finds the mean squared velocity at each energy in bins of 0.005 meV, on up to eight randomly shifted k-meshes.", "BoltzTraP2 interpolated the bands from 189 k-points that symmetry leaves distinct, and misses further points near the edges by about 1 meV. The crystal's lattice planes lie up to 17.9 Å apart, so each k-point near a band edge was put on a line of 16 across the zone, at right angles to those planes. As a check, the sums were repeated with lines of half as many, and with a Fourier series that is smoother from one line to the next, each time with other random shifts. That changes the given tables of Seebeck coefficients and conductivities by 5% or less, with a coefficient's size taken as at least 86 μV/K and at most 500. Any that it changes by over 5%, or doesn't give, is null, as is an axis's coefficient wherever its conductivity is. So is any mass or power factor that rests on one, or itself changes by over 10%, or whose best doping isn't settled.", "The undoped values hang on the gap, and the coefficient above all on the assumption that electrons and holes have the same relaxation time. At 600 and 900 K they hold only for a perfect crystal, since a real one's defects can outnumber so few carriers. At 300 K so few carriers cross the gap that they aren't given.", "The values without an axis are for grains of all orientations side by side. It can conduct under 5% as well along c as it does at best, so the coefficient there is of little use, and a few carriers of the other sign can set it.", "The highest power factor is sought among the dopings of 10¹⁷ to 10²¹ per cm³ that give the coefficient the carriers' own sign, and leave the Fermi level within 0.5 eV of the gap. At 300 and 600 K it is still rising at one of those limits. At 300, 600 and 900 K its coefficient is under 100 μV/K in size, so the carriers' own conduction of heat would leave a poor thermoelectric."]}, "run_times": {"this_property": ["r²SCAN single point, 2 runs (15 atoms): 10 s (25 k-points) and 23 s (128 k-points) on 4 vCPUs (AMD EPYC).", "r²SCAN single point with band energies, 2 runs (15 atoms, 25 k-points): 10 s (bands at 3 k-points) and 19 s (bands at 31 k-points) on 4 vCPUs (AMD EPYC).", "r²SCAN+SOC single point with band energies, 3 runs (15 atoms, 25 k-points): from 28 s (bands at 21 k-points) to 47 s (bands at 37 k-points) on 16 vCPUs (Intel Xeon), summing to 1.9 min.", "r²SCAN+SOC single point with band energies (15 atoms, 25 k-points, bands at 137 k-points): 97 s on 16 vCPUs (Intel Xeon).", "BoltzTraP2, band interpolation and Boltzmann transport, 3 runs (15 atoms, 16 bands): from 15 s (104 irreducible k-points) to 27 s (189 irreducible k-points) on 4 vCPUs (Intel Xeon), summing to 66 s.", "Together these used 64 vCPU-minutes."]}}